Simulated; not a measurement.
{"property": "hyperfine couplings of a paramagnetic defect, as ESR and ENDOR would see them", "host": "wurtzite AlN", "formula": "AlN", "defect": "Ga on a site of Al next to an interstitial N", "symbol": "Ga_Al–N_i", "charge": 1, "spin_S": "1", "method": "Every coupling is calculated by DFT, and not measured, in the plane-wave PAW program VASP 6.6.1 (a patched build), with the tensors as in Szász, Hornos, Marsman and Gali (Phys. Rev. B 88, 075202). Each is under its method's name: the screened hybrid HSE06; DD-PBE0, an unscreened hybrid with a share of 1/ε∞ = 0.236 of exact exchange (with ε∞ from r²SCAN in our DFT code); the meta-GGA r²SCAN; or the GGA PBEsol. With less exact exchange a trapped carrier tends to spread further. The cell has 160 sites, on r²SCAN's lattice from our DFT code, with the Γ point alone, a cutoff of 405 eV and the PAW files Al_GW, Ga_d_GW and N. The starting structure and the spin came from an earlier search over sites, shapes and spins, in r²SCAN and HSE06 in our DFT code. HSE06 relaxed it at that spin, aiming at forces under 0.05 eV/Å. Each method was then made self-consistent at that one structure and spin, from HSE06's orbitals. To show the one k-point's error, which is probably smaller in the hybrids, PBEsol was also run on a 2×2×2 Monkhorst–Pack mesh. The contact term includes VASP's perturbative term for the core's polarisation at N, which VASP finds with a GGA's potential in every method. It leaves out the frozen core's polarisation at Al and Ga. The calculation is scalar-relativistic, with no spin–orbit coupling, and so has no g shift and no orbital term. It has no vibrations either. Nuclear spins, moments and abundances are from EasySpin's table, after Stone (IAEA INDC(NDS)-0658 and 0650).", "lab_check": "For nuclei other than transition-metal guests' own, the method passed its check against 73 measured couplings of 45 centres: HSE06's median error in a coupling's size was 7%, with 65 within 30%. DD-PBE0's was 7%, r²SCAN's 10% and PBEsol's 19%. HSE06's median error in 16 measured quadrupole couplings' sizes was 8%, and 58 of 71 centres had the point group of their source's model. Signs weren't checked, and many of the measured values were read from abstracts or from others' tables. Another 8 measured centres have no finished calculation.", "known_error": "In tests in HSE06 on a few centres, the largest coupling of the atom with the most spin changed by up to 7% in a cell twice as large (5 centres, in SiC, AlN, Si₃N₄ and HfO₂), by up to 3% with a higher cutoff and finer grids (9 centres), and by under 1% when relaxed further (10). In the first two of those tests, weaker couplings changed by up to 11% and 6%. All of those were at the Γ point. For five more centres in smaller cells of InGaZnO₄, In₂O₃ and ZnO, three of them at a mean-value point, the higher cutoff and finer grids changed none by over 4%. In narrower gaps the spin reaches further, and the errors are larger: for Se⁺ in Si, in PBEsol, 512 sites on a mesh changed the nearest Si's coupling by about 20%, and a weaker one by over a factor of two. Each PAW file was tested on a few small radicals or free ions, against all-electron X2C in PySCF in the same functional, with the coupling's operator by our own code. Each isotope below has VASP's error in a for the worst test with s-like spin, and for the worst with pure p or d spin, whose a comes from polarisation alone, where there was such a test. Those errors are percentages of the all-electron HSE06 value, and a positive one lies on the side away from zero. With p or d spin, much of r²SCAN's and PBEsol's difference from HSE06 in a is this error in the core's treatment, so b and the atoms' spins compare the functionals more fairly. The field gradients weren't tested in that way. Quadrupole couplings of B, Zn, Ga, Ge and In may be somewhat off. Searching 61 defects again, with three times the random moves, found a lower state at 7 of their 183 stable charges (4%).", "definitions": "Couplings are for H = S·A·I, with the state's whole spin S, and include the sign of the isotope's magnetic moment. The isotropic part a is the contact term. The axial part b is half of the dipolar principal value of largest size, so an axial tensor has a + 2b along its axis and a − b across it. At g = 2, 28.0 MHz splits a line by 1 mT. Vzz is the electric field gradient's principal value of largest size, and η is |Vxx − Vyy|/|Vzz|. In the methods other than HSE06, b and Vzz are from the principal values whose axes lie nearest to HSE06's. An atom's spin is the net spin, in electrons, of all the space that is nearer to it than to any other atom, so a vacancy's is shared among its neighbours. The parts by angular momentum are those within its PAW sphere, which misses much of a diffuse orbital and can take in some of a neighbour's. Places are in Å from the defect's middle. They and the axes are in the Cartesian frame of the primitive cell below. A small v is a vacancy.", "notes": ["The quadrupole coupling of Al may be somewhat too small, through its PAW file."], "structure_in_HSE06": {"in_words": "One Ga lies 0.31 Å from a 4-fold site of Al, with 4 N at 1.89 to 1.96 Å. One N lies 0.64 Å from a 4-fold site of N, with 1 N at 1.27 Å, 1 Al at 1.90 Å and 1 Ga at 1.96 Å. Those two atoms are 1.96 Å apart. Of the host's other atoms, these have drawn apart: Al–N from 1.90 to 2.72 Å.", "atoms_as_element_x_y_z_spin": ["N 0.19 -0.11 -0.62 0.85", "Ga -1.23 0.71 0.45 0.03", "N 1.04 -0.61 0.17 0.78", "N -2.62 -0.36 -0.22 0.03", "N -1.00 2.47 -0.22 0.03", "Al 0.52 -0.30 -2.48 0.03", "N -0.95 0.55 2.34 0.00", "Al 2.40 0.64 0.54 0.03", "N -1.06 0.61 -2.80 0.01", "Al 0.65 -2.41 0.54 0.03"]}, "spin_on_all_atoms_by_element": {"HSE06": {"Al": 0.12, "Ga": 0.03, "N": 1.85}, "DD-PBE0": {"Al": 0.12, "Ga": 0.03, "N": 1.85}, "r²SCAN": {"Al": 0.12, "Ga": 0.03, "N": 1.85}, "PBEsol": {"Al": 0.15, "Ga": 0.04, "N": 1.81}, "PBEsol on the mesh": {"Al": 0.15, "Ga": 0.04, "N": 1.81}}, "isotopes": {"⁶⁹Ga": {"I": "3/2", "γ/2π_MHz/T": 10.248, "Q_barn": 0.171, "natural_abundance_percent": 60.108, "tests_on_radicals": {"with s-like spin": {"all_electron_a_in_HSE06_MHz": 1783, "VASP's_error_percent": {"HSE06": -1, "r²SCAN": -3, "PBEsol": 0}}, "with pure p spin": {"all_electron_a_in_HSE06_MHz": -310, "VASP's_error_percent": {"HSE06": 22, "r²SCAN": 31, "PBEsol": 5}}, "VASP's_error_in_b_in_HSE06_percent": -2}}, "¹⁴N": {"I": "1", "γ/2π_MHz/T": 3.078, "Q_barn": 0.02044, "natural_abundance_percent": 99.632, "tests_on_radicals": {"with s-like spin": {"all_electron_a_in_HSE06_MHz": 127, "VASP's_error_percent": {"HSE06": 2, "r²SCAN": 13, "PBEsol": 5}}, "with pure p spin": {"all_electron_a_in_HSE06_MHz": 26.2, "VASP's_error_percent": {"HSE06": 6, "r²SCAN": 67, "PBEsol": 22}}, "VASP's_error_in_b_in_HSE06_percent": 3}}, "²⁷Al": {"I": "5/2", "γ/2π_MHz/T": 11.103, "Q_barn": 0.1466, "natural_abundance_percent": 100.0, "tests_on_radicals": {"with s-like spin": {"all_electron_a_in_HSE06_MHz": 640, "VASP's_error_percent": {"HSE06": -1, "r²SCAN": -5, "PBEsol": 0}}, "with pure p spin": {"all_electron_a_in_HSE06_MHz": -118, "VASP's_error_percent": {"HSE06": 4, "r²SCAN": 11, "PBEsol": -4}}, "VASP's_error_in_b_in_HSE06_percent": 0}}}, "about_the_shells": "No symmetry was imposed on the runs. The approximate point group has those of the crystal's operations that keep the nearby atoms within 0.07 Å (0.2 Å in a flexible network, if its bonds match), and the main spins and their couplings within 15%, in HSE06 or on a mesh if one was run. Spins and tensors are averaged over it, since the supercell and its k-point often have less symmetry than the defect. Where they split like nuclei by more than that, the group found is too low. A shell is the nuclei of one element that lie about as far from the defect's middle and whose principal values match within about 5% of the largest, by symmetry or by chance. Its values are their mean, and its place, neighbours and axis are those of one of them. Only the defect's own atoms, those with the most spin and the most strongly coupled are given, and none that lies nearly as close to the defect's image in the next cell. The values are for one frozen structure, whose spin can be gathered on fewer atoms than ESR finds. A real centre that hops or tunnels between like distortions shows their average, and one on another of the host's sites may differ.", "approximate_point_group": "Cs", "shells": [{"nucleus": "⁶⁹Ga", "count": 1, "role": "the defect's own", "place_Å": "-1.23 0.71 0.45", "from_the_nearest_atom_with_the_most_spin_Å": 1.96, "neighbours": "4 N at 1.89 to 1.96 Å", "spin_on_each_atom": {"HSE06": 0.03, "DD-PBE0": 0.031, "r²SCAN": 0.031, "PBEsol": 0.038, "PBEsol on the mesh": 0.037}, "spin_in_its_sphere_in_HSE06": {"s": 0.005, "p": 0.024, "d": 0.014}, "isotropic_a_MHz": {"HSE06": 43.8, "DD-PBE0": 44.3, "r²SCAN": 53.2, "PBEsol": 62.4, "PBEsol on the mesh": 57.9}, "axial_b_MHz": {"HSE06": 11.0, "DD-PBE0": 11.1, "r²SCAN": 11.1, "PBEsol": 12.2, "PBEsol on the mesh": 12.1}, "principal_values_in_HSE06_MHz": [65.8, 33.0, 32.5], "axis_of_b_in_HSE06": "0.79 -0.45 -0.42", "quadrupole_coupling_eQVzz/h_MHz": {"HSE06": 47.7, "DD-PBE0": 47.7, "r²SCAN": 45.9, "PBEsol": 44.7, "PBEsol on the mesh": 44.4}, "η_in_HSE06": 0.28}, {"nucleus": "¹⁴N", "count": 1, "role": "the defect's own and the one with the most spin in HSE06", "place_Å": "0.19 -0.11 -0.62", "neighbours": "1 N at 1.27 Å, 1 Al at 1.90 Å and 1 Ga at 1.96 Å", "spin_on_each_atom": {"HSE06": 0.851, "DD-PBE0": 0.85, "r²SCAN": 0.837, "PBEsol": 0.79, "PBEsol on the mesh": 0.789}, "spin_in_its_sphere_in_HSE06": {"s": 0.018, "p": 0.573}, "isotropic_a_MHz": {"HSE06": 11.1, "DD-PBE0": 10.6, "r²SCAN": 22.6, "PBEsol": 5.77, "PBEsol on the mesh": 5.8}, "core's_part_of_a_in_HSE06_MHz": -23.2, "axial_b_MHz": {"HSE06": 13.2, "DD-PBE0": 13.1, "r²SCAN": 13.2, "PBEsol": 11.2, "PBEsol on the mesh": 11.2}, "principal_values_in_HSE06_MHz": [37.4, -13.0, 8.86], "quadrupole_coupling_eQVzz/h_MHz": {"HSE06": -1.18, "DD-PBE0": -1.18, "r²SCAN": -1.22, "PBEsol": -0.79, "PBEsol on the mesh": -0.78}, "η_in_HSE06": 0.18}, {"nucleus": "¹⁴N", "count": 1, "role": "the defect's own", "place_Å": "1.04 -0.61 0.17", "from_the_nearest_atom_with_the_most_spin_Å": 1.27, "neighbours": "1 N at 1.27 Å and 2 Al at 1.88 Å", "spin_on_each_atom": {"HSE06": 0.782, "DD-PBE0": 0.78, "r²SCAN": 0.767, "PBEsol": 0.726, "PBEsol on the mesh": 0.725}, "spin_in_its_sphere_in_HSE06": {"s": 0.017, "p": 0.536}, "isotropic_a_MHz": {"HSE06": 10.0, "DD-PBE0": 9.42, "r²SCAN": 20.1, "PBEsol": 4.6}, "core's_part_of_a_in_HSE06_MHz": -21.8, "axial_b_MHz": {"HSE06": 12.1, "DD-PBE0": 12.1, "r²SCAN": 12.1, "PBEsol": 10.1, "PBEsol on the mesh": 10.1}, "principal_values_in_HSE06_MHz": [34.3, -12.5, 8.25], "quadrupole_coupling_eQVzz/h_MHz": {"HSE06": -1.46, "DD-PBE0": -1.45, "r²SCAN": -1.49, "PBEsol": -1.04, "PBEsol on the mesh": -1.02}, "η_in_HSE06": 0.29}, {"nucleus": "²⁷Al", "count": 2, "place_Å": "0.65 -2.41 0.54", "from_the_nearest_atom_with_the_most_spin_Å": 2.62, "neighbours": "4 N at 1.84 to 1.88 Å", "spin_on_each_atom": {"HSE06": 0.027, "DD-PBE0": 0.027, "r²SCAN": 0.026, "PBEsol": 0.032, "PBEsol on the mesh": 0.031}, "spin_in_its_sphere_in_HSE06": {"s": 0.005, "p": 0.013, "d": 0.01}, "isotropic_a_MHz": {"HSE06": 22.5, "DD-PBE0": 22.9, "r²SCAN": 23.8, "PBEsol": 25.7, "PBEsol on the mesh": 25.0}, "axial_b_MHz": {"HSE06": 4.48, "DD-PBE0": 4.5, "r²SCAN": 4.34, "PBEsol": 4.62, "PBEsol on the mesh": 4.61}, "principal_values_in_HSE06_MHz": [31.5, 18.2, 17.9], "axis_of_b_in_HSE06": "0.10 0.96 -0.28", "quadrupole_coupling_eQVzz/h_MHz": {"HSE06": 13.0, "DD-PBE0": 13.0, "r²SCAN": 12.3, "PBEsol": 12.3, "PBEsol on the mesh": 12.3}, "η_in_HSE06": 0.19}, {"nucleus": "²⁷Al", "count": 1, "place_Å": "0.52 -0.30 -2.48", "from_the_nearest_atom_with_the_most_spin_Å": 1.9, "neighbours": "4 N at 1.85 to 1.90 Å", "spin_on_each_atom": {"HSE06": 0.035, "DD-PBE0": 0.035, "r²SCAN": 0.033, "PBEsol": 0.038, "PBEsol on the mesh": 0.038}, "spin_in_its_sphere_in_HSE06": {"s": 0.005, "p": 0.013, "d": 0.011}, "isotropic_a_MHz": {"HSE06": 21.3, "DD-PBE0": 21.6, "r²SCAN": 22.0, "PBEsol": 23.5, "PBEsol on the mesh": 23.0}, "axial_b_MHz": {"HSE06": 4.29, "DD-PBE0": 4.31, "r²SCAN": 4.12, "PBEsol": 4.27, "PBEsol on the mesh": 4.27}, "principal_values_in_HSE06_MHz": [29.9, 17.1, 16.9], "axis_of_b_in_HSE06": "-0.11 0.06 0.99", "quadrupole_coupling_eQVzz/h_MHz": {"HSE06": 14.4, "DD-PBE0": 14.4, "r²SCAN": 13.7, "PBEsol": 13.5, "PBEsol on the mesh": 13.4}, "η_in_HSE06": 0.22}, {"nucleus": "²⁷Al", "count": 2, "place_Å": "2.17 -4.89 0.40", "from_the_nearest_atom_with_the_most_spin_Å": 5.28, "neighbours": "4 N at 1.86 to 1.90 Å", "spin_on_each_atom": {"HSE06": 0.004, "DD-PBE0": 0.004, "r²SCAN": 0.004, "PBEsol": 0.005, "PBEsol on the mesh": 0.005}, "spin_in_its_sphere_in_HSE06": {"s": 0.001, "p": 0.002}, "isotropic_a_MHz": {"PBEsol": 6.33, "PBEsol on the mesh": 4.2}, "axial_b_MHz": {"HSE06": 0.47, "DD-PBE0": 0.48, "r²SCAN": 0.52, "PBEsol": 0.58, "PBEsol on the mesh": 0.6}, "principal_values_in_HSE06_MHz": [5.57, 4.23, 4.07], "axis_of_b_in_HSE06": "0.08 0.92 -0.37", "quadrupole_coupling_eQVzz/h_MHz": {"HSE06": -2.67, "DD-PBE0": -2.67, "r²SCAN": -2.61, "PBEsol": -2.63, "PBEsol on the mesh": -2.54}, "η_in_HSE06": 0.88}, {"nucleus": "¹⁴N", "count": 2, "place_Å": "-2.62 -0.36 -0.22", "from_the_nearest_atom_with_the_most_spin_Å": 2.85, "neighbours": "3 Al at 1.87 to 1.91 Å and 1 Ga at 1.89 Å", "spin_on_each_atom": {"HSE06": 0.031, "DD-PBE0": 0.032, "r²SCAN": 0.035, "PBEsol": 0.039, "PBEsol on the mesh": 0.041}, "spin_in_its_sphere_in_HSE06": {"s": 0.002, "p": 0.021}, "isotropic_a_MHz": {"HSE06": 2.93, "DD-PBE0": 2.93, "r²SCAN": 3.45, "PBEsol": 3.06, "PBEsol on the mesh": 2.91}, "core's_part_of_a_in_HSE06_MHz": -0.77, "axial_b_MHz": {"HSE06": 0.94, "DD-PBE0": 0.94, "r²SCAN": 1.03, "PBEsol": 1.07, "PBEsol on the mesh": 1.15}, "principal_values_in_HSE06_MHz": [4.8, 2.01, 1.98], "axis_of_b_in_HSE06": "0.99 0.11 -0.04", "quadrupole_coupling_eQVzz/h_MHz": {"HSE06": 1.19, "DD-PBE0": 1.19, "r²SCAN": 1.22, "PBEsol": 1.21, "PBEsol on the mesh": 1.2}, "η_in_HSE06": 0.15}, {"nucleus": "¹⁴N", "count": 2, "place_Å": "2.19 -3.11 -0.19", "from_the_nearest_atom_with_the_most_spin_Å": 3.63, "neighbours": "4 Al at 1.84 to 1.91 Å", "spin_on_each_atom": {"HSE06": 0.027, "DD-PBE0": 0.027, "r²SCAN": 0.029, "PBEsol": 0.033, "PBEsol on the mesh": 0.036}, "spin_in_its_sphere_in_HSE06": {"s": 0.002, "p": 0.018}, "isotropic_a_MHz": {"HSE06": 2.95, "DD-PBE0": 2.95, "r²SCAN": 3.35, "PBEsol": 3.02, "PBEsol on the mesh": 2.85}, "core's_part_of_a_in_HSE06_MHz": -0.64, "axial_b_MHz": {"HSE06": 0.82, "DD-PBE0": 0.82, "r²SCAN": 0.9, "PBEsol": 0.94, "PBEsol on the mesh": 1.02}, "principal_values_in_HSE06_MHz": [4.59, 2.14, 2.12], "axis_of_b_in_HSE06": "-0.45 0.89 0.02", "quadrupole_coupling_eQVzz/h_MHz": {"HSE06": -0.5, "DD-PBE0": -0.5, "r²SCAN": -0.49, "PBEsol": -0.44, "PBEsol on the mesh": -0.43}, "η_in_HSE06": 0.6}], "zero_field_splitting": {"about": "It's for H = D(Sz² − S(S+1)/3) + E(Sx² − Sy²), and has only the electrons' magnetic dipole interaction, in one spin-polarised determinant. That leaves out spin–orbit coupling, which matters beside heavier atoms, or where two spins share one atom or a diatomic. It isn't corrected for spin contamination, which can change it by tens of per cent. A D or an E under about 150 MHz can be wholly the supercell's, and where E is near D/3, D's sign means little. Unless symmetry makes it zero, a small E beside a large D is rough, and is given only as a bound. It missed its check against 8 measured centres in diamond, SiC and h-BN: HSE06's median error in D's size was 42%, with 6 too large, and PBEsol's was 23%.", "D_MHz": {"HSE06": 18750, "DD-PBE0": 18671, "r²SCAN": 19104, "PBEsol": 15859}, "size_of_E_MHz": {"HSE06": "under 160", "DD-PBE0": "under 160", "r²SCAN": "under 190", "PBEsol": "under 140"}, "axis_in_HSE06": "0.67 -0.39 0.63"}, "agreement_between_methods": {"about": "Each is against HSE06. The overlap is 1 − Σ|s − s′|/Σ(|s| + |s′|) over all atoms, and is 1 where their spins are the same. The counts and the mean are over the shells above that have a principal value of 5 MHz or more in HSE06, and the mean is of the changes' sizes, in the principal value whose axis lies nearest to that of HSE06's largest. DD-PBE0 has nearly HSE06's share of exact exchange in this host, so their agreement is little test.", "DD-PBE0": {"overlap_of_the_atoms'_spins": 1.0, "shells_with_the_same_sign_of_a": "6 of 6", "same_strongest_shell": true, "mean_change_in_the_largest_principal_value_percent": 2}, "r²SCAN": {"overlap_of_the_atoms'_spins": 0.98, "shells_with_the_same_sign_of_a": "6 of 6", "same_strongest_shell": true, "mean_change_in_the_largest_principal_value_percent": 16}, "PBEsol": {"overlap_of_the_atoms'_spins": 0.94, "shells_with_the_same_sign_of_a": "6 of 6", "same_strongest_shell": true, "mean_change_in_the_largest_principal_value_percent": 23}}, "host_crystal": {"space_group": "P6_3mc", "primitive_cell_Å": ["3.1071 0.0000 0.0000", "-1.5536 2.6908 0.0000", "0.0000 0.0000 4.9789"], "supercell_matrix": [[-4, 0, 0], [1, -2, 2], [2, 5, 0]], "nearest_image_Å": 12.4}, "run_times": ["a rough start in PBEsol or PBEsol+U, an HSE06 relaxation, and the couplings in HSE06 and then in the three other methods, and in PBEsol on a mesh, in VASP (161 atoms): 4,530 s on 16 vCPUs (Intel Xeon)."]}